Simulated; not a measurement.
{"formula": "PbTe3", "space_group": "I4/mmm", "property": "plasma frequency and Fermi velocity", "method": {"name": "r²SCAN+rVV10", "program": "The DFT code and BoltzTraP2 26.3.1", "known_error": "In our tests on 28 metals, its plasma frequencies missed the measured ones by 13% in the median and were mostly too high, most of all in the magnets Fe and FeSn, at 1.7 and 2.6 times the measured."}, "notes": ["BoltzTraP2 interpolated the bands from 338 irreducible k-points. The sums over the Fermi surface are at 300 K, without spin–orbit coupling. The plasma frequency is Drude's, unscreened. All electrons are taken to have one mean free path λ, which isn't calculated. Correlations that make electrons heavier are left out."], "caution": "The crystal's structure or ground state is in some doubt; see the notes after the results.", "values": {"plasma_frequency_eV": 7.67, "rms_fermi_velocity_1e5_m_per_s": 13.9, "resistivity_times_mean_free_path_1e-16_ohm_m2": 11.9, "lowest_plasma_frequency_eV": 7.4, "highest_plasma_frequency_eV": 8.19, "resistivity_times_mean_free_path_along_best_axis_1e-16_ohm_m2": 9.58, "resistivity_times_mean_free_path_along_worst_axis_1e-16_ohm_m2": 13.6}, "structure": {"cell": {"a": 4.538, "c": 12.789}, "sites": [["Pb", "2a", 0, 0, 0], ["Te", "2b", 0, 0, 0.5], ["Te", "4e", 0, 0, 0.2491]], "relaxed_in": "r²SCAN+rVV10", "starting_structure": "a calculated one from the Alexandria database"}, "ground_state": {"method": "r²SCAN+rVV10", "program": "dft", "energy_above_hull_meV_per_atom": 101, "magnetic_order": "none"}, "notes_on_the_results": {"notes": ["The plasma frequency is 7.40 eV in the ab plane and 8.19 along c, with a root mean square of 7.67. On their own k-mesh, these sums have 0.39 states per eV and atom at the Fermi level.", "The resistivity times λ is 13.6 × 10⁻¹⁶ Ω m² in the ab plane and 9.58 along c, with a harmonic mean of 11.9.", "The remaining notes are on the crystal's structure and ground state.", "The crystal's relaxation began in space group Immm with 4 atoms in the primitive cell, and ended within 0.03 Å of the higher symmetry of space group I4/mmm.", "Another structure of this formula, one from Alexandria in space group P4/mmm, lies 38 meV per atom below the crystal."]}, "run_times": {"this_property": ["r²SCAN+rVV10 single point with band energies, 2 runs (4 atoms, 400 k-points): 12 s (bands at 65 k-points) and 15 s (bands at 153 k-points) on 4 vCPUs (AMD EPYC).", "r²SCAN+rVV10 single point with band energies, 3 runs (4 atoms, 400 k-points): from 7 s to 8 s (both of those: bands at 320 k-points) on 16 vCPUs (AMD EPYC), summing to 22 s.", "BoltzTraP2, band interpolation and Boltzmann transport, 3 runs (4 atoms, 4 bands): from 7 s (65 irreducible k-points) to 12 s (338 irreducible k-points) on 4 vCPUs (AMD EPYC), summing to 30 s.", "Together these used 9.7 vCPU-minutes."]}}